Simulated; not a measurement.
{"title": "Br₂ breaking its Br–Br bond, on bare amorphous InGaZnO₄", "sort": "an etchant's dissociation", "process": "chemical etching, by neutral molecules or atoms in a vacuum, with no ions, light or solvent", "equation": "the surface + Br₂(g) → Br (on 1 O) + Br (on 2 Zn)", "notation": "A star marks an atom that is bound to the rest of the solid, a dot a dangling bond, and (g) one molecule or atom in the gas.", "surface": "bare amorphous InGaZnO₄.", "molecules": ["Br₂, bromine"], "series": [{"series": "A molecule breaks one of its bonds on a bare surface (the surface: bare amorphous InGaZnO₄)", "what_changes": "the etchant", "here": "Br₂"}, {"series": "A molecule breaks one of its bonds on a bare surface (the etchant: Br₂)", "what_changes": "the surface and its site", "here": "bare amorphous InGaZnO₄"}], "method": {"slab": "The slab was cut from a glass that the learned potential PET-MAD-S 1.6 quenched from the melt, and that r²SCAN+rVV10 relaxed to zero stress. Its lower part is held, and carries three split water molecules. That potential placed the water, and annealed the slab, and r²SCAN+rVV10 then chose among several forms. For this record DFT relaxed all but the 49 held atoms of the slab's 93 (Ga₁₂In₁₂Zn₁₂H₆O₅₁), in a periodic cell of 10.83 by 10.76 Å at 88° (1.16 nm²) that is 25 Å high. The cell's sides and the held atoms' places were set beforehand, with our DFT code, another plane-wave PAW code.", "dft": "Plane-wave PAW DFT in VASP 6.6.1, with a cutoff of 500 eV, the Γ point alone, Gaussian smearing of 0.01 eV and a dipole correction. Each gas is one molecule in a box, at the same cutoff. The PAW datasets are VASP's Br_GW, Ga_d, H_GW, In_d, O_GW_new and Zn_GW, whose projectors are applied in real space on slabs. Structures were converged on r²SCAN+rVV10's own forces, to 0.03 eV/Å unless a doubt says otherwise, by our optimiser, in which a learned potential only chooses the next point. Each energy is then a single point from a fresh start, with its total moment held at a whole number. Where a closed shell on a slab had orbitals that polarise easily, or a narrow gap, a start with opposed moments was tried too, and a triplet if that won, if the gap was narrow or, in r²SCAN+rVV10, if one atom had filled and empty levels close together. A molecule with a small gap was tried at other total moments. Other methods began from r²SCAN+rVV10's moments, and on a slab kept an open shell's total. The lowest state is given, and that search can miss a lower one. The values in HSE06-D3(BJ), rev-vdW-DF2 and RPBE are such single points on r²SCAN+rVV10's structures, and not those methods' own minima or saddles. RPBE has no dispersion term, so can put a state that dispersion binds, as it does a large adsorbed molecule, far too high. Short launches in RPBE start each run, seed its spins, and print the charges of r²SCAN+rVV10's orbitals, which they then hold still. Their energies and forces, of which VASP can warn, aren't used. HSE06's exact exchange is on VASP's coarser grid (PRECFOCK = Fast), which by an estimate puts about 1% of such cases off by 0.02 to 0.05 eV, or over 10% of a small value.", "search": "Paths were searched with the potential PET-MAD (PET-MAD-S 1.6, learned from r²SCAN without spin), with D3(BJ) added. From 16 choices of reacting atoms it relaxed 108 poses with the bonds half made, tried to climb from 16 of them to saddles, and drove the bonds from 10 other starts, and found 4 paths, repeats included. The choices were of these sorts: with Br drawn to In and Br to O; with Br drawn to Ga and Br to O; with Br drawn to Zn and Br to O. 4 of the lowest paths were then tried in DFT. The record gives one that runs downhill from the gas if there is one, and otherwise the lowest, preferring those without side reactions. Each saddle has a negative curvature in DFT, and was followed down on both sides. A lower path, or another reaction altogether, may exist. Any barrier between the gas and the path's start wasn't searched for in DFT. Beside those counts, a second search from 40 new starts, with another learned potential, offered DFT one further path. The lowest product was sought from poses of the whole gas, and then by 205 relaxations in another learned potential, with the fragments set down at random sites or as in like cases' products. DFT relaxed 5 of the forms that those searches gave. The times that are listed leave out those searches' runs on the potentials. ", "zero_point_terms": "They are harmonic, from the vibrations of 8 atoms at and around the reacting bonds, with all the others held. DFT's are from central differences of 0.03 Å, which soften the turning of an X–H, so that a free H₂'s or HF's reads up to about 200i cm⁻¹. "}, "known_errors": ["This sort of step hasn't been checked against measurements. Where 17 saddles from the same search were set against experiments, mostly for small molecules on silicon and metals, r²SCAN+rVV10's energy from the gas was off by 0.38 eV on average (70% of their mean size), and too low in 16. These checks, and any counts of repeated searches, are from calculations in our DFT code, another code. The quickest 26 of 28 steps that were searched afresh in both codes had the same sort of outcome, though in one a search found only a part of the path. Their r²SCAN+rVV10 barriers and other energies differed by a mean 0.018 eV (under 2%), and by at most 0.05 eV but for two reaction energies (0.13 and 0.28 eV), whose searches probably found different products. The other 2 weren't compared.", "In a random 44 steps with a whole barrier, a harder search from another seed moved that by a mean 0.04 eV (3%), and lowered no highest saddle by over 0.05 eV, but in two it found only a barrier 0.3 or 0.5 eV (5 or 48%) higher. Of eight with a partial or stray path, it lowered one by 1.05 eV (75% of those barriers' mean). Of 11 with no barrier, it gave a saddle in one. ", "Energies are electronic ones, extrapolated to no smearing, with no zero-point, thermal or entropy terms and no spin–orbit coupling. They hold for this slab and coverage, and the slab's size wasn't varied for this case.", "The usual search tries only some starts, at nearby pairs of sites, so for a dissociation it can miss a much easier route, such as an attack from another side or by a farther atom."], "doubts": ["This is one patch of 1.2 nm² of one glass, whose sites differ from each other and from other patches'.", "Some of these results are doubtful; see the notes after them."], "reacting_bonds": {"mechanism_searched": "One Br–Br bond parts. The halves were drawn towards open atoms of the surface, but are free to end anywhere, or to part further.", "site_and_mechanism": "with Br drawn to In and Br to O", "bonds_to_break": ["Br94–Br95"], "pairs_that_the_search_drew_together": ["In63–Br94", "O82–Br95"]}, "outcome": "One saddle was found on the path. The lowest product found is Br (on 1 O and 1 Zn) + Br (on 2 Zn).", "values": [{"quantity": "barrier", "definition": "The energy of the saddle less that of the path's start.", "eV": {"r²SCAN+rVV10": 0.06, "HSE06-D3(BJ)": -0.01, "rev-vdW-DF2": 0.15, "RPBE": 0.11}, "agreement": "The slab's 3 methods with dispersion lie on both sides of zero, and span 0.16 eV.", "zero_point_term_to_add_eV": {"r²SCAN+rVV10": 0.0}}, {"quantity": "saddle's energy from the gas", "definition": "The energy of the saddle less that of the reactants apart. It's negative where the saddle lies below the gas's level.", "eV": {"r²SCAN+rVV10": -1.41, "HSE06-D3(BJ)": -1.4, "rev-vdW-DF2": -1.16, "RPBE": -0.4}, "agreement": "The slab's 3 methods with dispersion agree on the sign, and span 0.25 eV, or 18% of r²SCAN+rVV10's value. RPBE, without dispersion, has the same sign as r²SCAN+rVV10.", "zero_point_term_to_add_eV": {"r²SCAN+rVV10": 0.02}}, {"quantity": "reverse barrier", "definition": "The energy of the saddle less that of the path's end.", "eV": {"r²SCAN+rVV10": 0.08, "HSE06-D3(BJ)": 0.15, "rev-vdW-DF2": 0.02, "RPBE": 0.11}, "agreement": "The slab's 3 methods with dispersion span 0.13 eV.", "zero_point_term_to_add_eV": {"r²SCAN+rVV10": -0.01}}, {"quantity": "adsorption energy, as an adduct", "definition": "The energy of the path's start less that of the reactants apart. It's negative where the gas binds, and includes the adduct's new bond (O82–Br95 at 2.09 Å). Only places near the reacting sites were searched.", "eV": {"r²SCAN+rVV10": -1.48, "HSE06-D3(BJ)": -1.39, "rev-vdW-DF2": -1.32, "RPBE": -0.52}, "agreement": "The slab's 3 methods with dispersion agree on the sign, and span 0.16 eV, or 11% of r²SCAN+rVV10's value. RPBE, without dispersion, has the same sign as r²SCAN+rVV10.", "zero_point_term_to_add_eV": {"r²SCAN+rVV10": 0.02}}, {"quantity": "adsorption energy with no adduct", "definition": "The energy of the adsorbed complex less that of the reactants apart. That is the lowest state found in which the gas has formed no such bond. This case's series take this value.", "eV": {"r²SCAN+rVV10": -1.23}}, {"quantity": "reaction energy", "definition": "The energy of the path's end less that of the reactants apart. It's negative where the step releases energy. The product is the minimum in which this path ends, and may not be the lowest.", "eV": {"r²SCAN+rVV10": -1.49, "HSE06-D3(BJ)": -1.55, "rev-vdW-DF2": -1.19, "RPBE": -0.51}, "agreement": "The slab's 3 methods with dispersion agree on the sign, and span 0.36 eV, or 24% of r²SCAN+rVV10's value. RPBE, without dispersion, has the same sign as r²SCAN+rVV10.", "zero_point_term_to_add_eV": {"r²SCAN+rVV10": 0.03}}, {"quantity": "reaction energy to the lowest product found", "definition": "The energy of the same bond's splitting, to the lowest product of a separate search over sites and conformers, which a learned potential proposed and DFT relaxed. No path to that product was calculated. This case's series take this value. In it Br94 is bonded to O61 and Zn60; Br95 is bonded to Zn62 and Zn73. The lowest product also has Zn60–O61 parted, which its energy includes.", "eV": {"r²SCAN+rVV10": -1.63, "HSE06-D3(BJ)": -1.62, "rev-vdW-DF2": -1.28, "RPBE": -0.49}, "agreement": "The slab's 3 methods with dispersion agree on the sign, and span 0.35 eV, or 21% of r²SCAN+rVV10's value. RPBE, without dispersion, has the same sign as r²SCAN+rVV10."}], "rate_constants": {"about": "log₁₀ of rates in s⁻¹ over one saddle at one site, by harmonic transition-state theory. Each takes its method's energies, and r²SCAN+rVV10's quantum vibrations of the atoms that the zero-point terms cover, with those under 50 cm⁻¹ raised to that. The spread is that of the methods with dispersion. It isn't the whole error, since tunnelling, other paths, anharmonic motion and the other atoms' entropy are left out. None is given where a barrier is too low for the theory, or from a molecule that the method binds by under 3kT. They haven't been checked against measurements, and aren't rates of growth or etching.", "tables": [{"of": "From the path's start over the saddle. The molecule can desorb instead, so this doesn't rank gases by how readily they react.", "rates": [{"celsius": 25, "log10_per_second": {"r²SCAN+rVV10": 11.4, "HSE06-D3(BJ)": null, "rev-vdW-DF2": 9.9, "RPBE": 10.6}}, {"celsius": 250, "log10_per_second": {"r²SCAN+rVV10": 11.9, "HSE06-D3(BJ)": null, "rev-vdW-DF2": 11.0, "RPBE": 11.4}}, {"celsius": 600, "log10_per_second": {"r²SCAN+rVV10": 12.1, "HSE06-D3(BJ)": null, "rev-vdW-DF2": 11.6, "RPBE": 11.8}}]}, {"of": "Backwards from the path's end over the saddle.", "rates": [{"celsius": 25, "log10_per_second": {"r²SCAN+rVV10": 10.9, "HSE06-D3(BJ)": 9.6, "rev-vdW-DF2": null, "RPBE": 10.3}}, {"celsius": 250, "log10_per_second": {"r²SCAN+rVV10": 11.4, "HSE06-D3(BJ)": 10.7, "rev-vdW-DF2": null, "RPBE": 11.1}}, {"celsius": 600, "log10_per_second": {"r²SCAN+rVV10": 11.7, "HSE06-D3(BJ)": 11.2, "rev-vdW-DF2": null, "RPBE": 11.5}}]}]}, "states": {"about": "All of these are r²SCAN+rVV10's, unless a key names another method. An atom's number is its place in the cell, and a bonded neighbour is any atom within about 1.3 times the sum of the covalent radii, which at a saddle can be a mere contact. Energies count from the surface before the step, with any arriving gas far away. An imaginary wavenumber is from DFT's curvature along a direction that the optimiser's model gave, so its size is roughly a lower limit. A slab's gap and edges are those of the whole thin slab at its k-points, surface states and underside included, so they aren't the material's own. Where a molecule has no bound empty level, its LUMO is a state of its box. The dipole is the whole cell's, and is positive where its positive end is on top. Bader's charges are from VASP's smooth valence density, in basins that critic2 found, and in tests lay up to 0.23 e from those of our DFT code (about 6% of Si's, and 10% of H's). ", "in_order": [{"state": "the surface before the step", "is": "a minimum", "bonded_neighbours_Å": {"In63": "O76 1.98, O82 2.01, O68 2.08, O72 2.30", "O82": "Ga84 1.78, In63 2.01"}, "bader_charges_e": {"In63": 1.81, "O82": -1.15}, "gap_eV": {"r²SCAN+rVV10": 1.92, "HSE06-D3(BJ)": 2.99}, "band_edges_from_the_vacuum_eV": {"r²SCAN+rVV10": {"highest_filled": -7.25, "lowest_empty": -5.33}, "HSE06-D3(BJ)": {"highest_filled": -8.03, "lowest_empty": -5.04}}, "dipole_e_Å": -1.21}, {"state": "the arriving gas", "is": "a molecule of Br₂", "lengths_Å": {"Br94–Br95": 2.29}, "bonded_neighbours_Å": {"Br94": "Br95 2.29", "Br95": "Br94 2.29"}, "bader_charges_e": {"Br94": 0.0, "Br95": 0.0}, "homo_lumo_gap_eV": {"r²SCAN+rVV10": 2.64, "HSE06-D3(BJ)": 3.7}}, {"state": "the adsorbed complex", "is": "a minimum off the path, the lowest that was found with the gas whole, which may lie at another site", "energy_eV": -1.23, "lengths_Å": {"Br94–Br95": 2.46, "Br94–Zn62": 2.61, "Br94–O66": 2.29}, "other_bonds_since_the_reactants": "Zn62–Br94 formed"}, {"state": "the path's start", "is": "a minimum", "energy_eV": -1.48, "lengths_Å": {"Br94–Br95": 2.61, "In63–Br94": 4.99, "O82–Br95": 2.09}, "bonded_neighbours_Å": {"In63": "O76 1.97, O68 2.03, O82 2.11, O72 2.24, Br95 3.04", "O82": "Ga84 1.86, Br95 2.09, In63 2.11", "Br94": "Zn62 2.45, Br95 2.61", "Br95": "O82 2.09, Br94 2.61, In63 3.04"}, "bader_charges_e": {"In63": 1.83, "O82": -1.04, "Br94": -0.33, "Br95": 0.16, "sum over the atoms from the gas": -0.17}, "gap_eV": {"r²SCAN+rVV10": 1.96, "HSE06-D3(BJ)": 3.01}, "dipole_e_Å": -1.17, "other_bonds_since_the_reactants": "Zn62–Br94 and In63–Br95 formed"}, {"state": "the saddle", "is": "a saddle", "energy_eV": -1.41, "lengths_Å": {"Br94–Br95": 3.17, "In63–Br94": 5.09, "O82–Br95": 1.9}, "bonded_neighbours_Å": {"In63": "O76 1.96, O68 2.00, O82 2.16, O72 2.22, Br95 3.07", "O82": "Br95 1.90, Ga84 1.91, In63 2.16", "Br94": "Zn62 2.45, Zn73 2.64", "Br95": "O82 1.90, In63 3.07"}, "bader_charges_e": {"In63": 1.83, "O82": -0.98, "Br94": -0.51, "Br95": 0.27, "sum over the atoms from the gas": -0.23}, "gap_eV": {"r²SCAN+rVV10": 1.77, "HSE06-D3(BJ)": 2.92}, "dipole_e_Å": -1.13, "other_bonds_since_the_reactants": "Zn62–Br94 and Zn73–Br94 formed"}, {"state": "the path's end", "is": "a minimum", "energy_eV": -1.49, "lengths_Å": {"Br94–Br95": 3.97, "In63–Br94": 4.97, "O82–Br95": 1.83}, "bonded_neighbours_Å": {"In63": "O76 1.96, O68 1.99, O82 2.15, O72 2.22", "O82": "Br95 1.83, Ga84 1.91, In63 2.15", "Br94": "Zn62 2.44, Zn73 2.51", "Br95": "O82 1.83"}, "bader_charges_e": {"In63": 1.83, "O82": -1.0, "Br94": -0.54, "Br95": 0.34, "sum over the atoms from the gas": -0.21}, "gap_eV": {"r²SCAN+rVV10": 1.68, "HSE06-D3(BJ)": 2.83}, "dipole_e_Å": -1.05, "other_bonds_since_the_reactants": "Zn62–Br94 and Zn73–Br94 formed"}]}, "structures": {"about": "Positions in Å of the reacting groups and the atoms that hold them, with the vacuum along +z. The minima and saddles are r²SCAN+rVV10's. The slab is periodic in its plane, so two bonded atoms may be printed a cell apart.", "the path's start": "Zn62 -1.78 0.07 15.81; In63 2.03 3.03 16.14; O68 1.37 1.49 14.98; O72 1.22 4.68 14.86; Zn73 0.46 -2.63 15.94; O76 3.94 3.42 16.45; O82 0.65 3.93 17.45; Ga84 -0.07 5.05 16.15; Br94 -1.07 -0.35 18.12; Br95 -0.17 2.10 18.01", "the saddle": "Zn62 -1.78 0.08 15.83; In63 2.07 3.01 16.04; O68 1.32 1.46 15.02; O72 1.23 4.67 14.84; Zn73 0.36 -2.39 16.25; O76 3.94 3.48 16.43; O82 0.66 3.94 17.39; Ga84 -0.08 5.10 16.07; Br94 -0.82 -0.73 17.93; Br95 -0.10 2.36 18.11", "the path's end": "Zn62 -1.74 0.11 15.85; In63 2.04 2.98 16.03; O68 1.29 1.42 15.06; O72 1.24 4.65 14.81; Zn73 0.36 -2.35 16.29; O76 3.90 3.47 16.43; O82 0.60 3.97 17.29; Ga84 -0.08 5.16 15.96; Br94 -0.69 -0.73 17.89; Br95 -0.50 3.19 18.53"}, "notes_on_the_results": {"doubts": ["Another proposed path, which might be lower, came to nothing in DFT. A self-consistent calculation didn't converge."]}, "run_times": ["search for the step's paths with the learned potential PET-MAD and D3(BJ) (95 atoms): 3,888 s on 16 vCPUs (AMD EPYC).", "starts for a second search with the learned potential PET-MAD and D3(BJ) (95 atoms): 244 s on 8 vCPUs (AMD EPYC).", "searches for saddles and their ends with a learned potential, and not DFT (95 atoms): 93 s on one shared H100.", "single points on a second search's paths with the learned potential PET-MAD and D3(BJ) (95 atoms): 48 s on 4 vCPUs (AMD EPYC).", "r²SCAN+rVV10 relaxation in VASP, with the learned potential PET-MAD choosing the steps, 10 runs (93 to 95 atoms): 475 to 1,711 s each on 32 vCPUs (AMD EPYC, Intel Xeon).", "r²SCAN+rVV10 single point in VASP, after a rough start in RPBE, 15 runs (93 to 95 atoms): 534 to 2,409 s each on 32 vCPUs (AMD EPYC, Intel Xeon).", "r²SCAN+rVV10 relaxation of a molecule in VASP, with the learned potential PET-MAD choosing the steps (2 atoms): 223 s on 8 vCPUs (AMD EPYC).", "r²SCAN+rVV10 single point of a molecule in VASP, after a rough start in RPBE (2 atoms): 199 s on 8 vCPUs (AMD EPYC).", "r²SCAN+rVV10 search for saddles and their ends in VASP, with the learned potential PET-MAD choosing the steps (95 atoms): 32,492 s on 32 vCPUs (AMD EPYC).", "rev-vdW-DF2 single point in VASP, after a rough start in RPBE, 7 runs (93 to 95 atoms): 338 to 1,823 s each on 16 vCPUs (AMD EPYC, Intel Xeon).", "RPBE single point in VASP, after a rough start in RPBE, 7 runs (93 to 95 atoms): 359 to 1,036 s each on 16 vCPUs (AMD EPYC, Intel Xeon).", "HSE06-D3(BJ) single point in VASP, after a rough start in RPBE, 7 runs (93 to 95 atoms): 736 to 3,112 s each on 32 vCPUs (AMD EPYC).", "rev-vdW-DF2 single point of a molecule in VASP, after a rough start in RPBE (2 atoms): 129 s on 8 vCPUs (Intel Xeon).", "RPBE single point of a molecule in VASP, after a rough start in RPBE (2 atoms): 41 s on 8 vCPUs (AMD EPYC).", "HSE06-D3(BJ) single point of a molecule in VASP, after a rough start in RPBE (2 atoms): 54 s on 8 vCPUs (Intel Xeon).", "r²SCAN+rVV10 force constants by finite differences in VASP, 6 runs (93 to 95 atoms): 3,741 to 7,674 s each on 32 vCPUs (AMD EPYC, Intel Xeon).", "r²SCAN+rVV10 force constants by finite differences in VASP (2 atoms): 281 s on 8 vCPUs (AMD EPYC)."]}